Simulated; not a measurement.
{"step": "Al(CH3)I* → Al(CH3)* + I*", "face": "Al₃Ti(110)", "about": "Part of a network of reactions for the thermal atomic layer deposition of Al3Ti on itself. The slab was cut from the crystal at rev-vdW-DF2's lattice (a = 3.833, c = 8.610 Å), and is 8.1 Å thick, with its lowest 57% of atoms held and Al outermost. In rev-vdW-DF2 it had the lowest surface energy of 23 endings of 9 low-index faces that aren't polar, each in its smallest cell, at chemical potentials midway between those of the film's equilibria with its two neighbouring solids. In rev-vdW-DF2's tests of this slab with Cl, CO and an adatom, a finer k-mesh than the energies' moved an energy of adsorption by up to 0.03 eV (1.9%), a wider cell (where the site was the same) by 0.007 eV (0.5%), and more held layers by 0.07 eV (4.5%), where the percentages are of those energies' mean size.", "method": "Plane-wave PAW DFT in our DFT code. rev-vdW-DF2 made the structures and vibrations, from starts that learned potentials proposed, and r²SCAN+rVV10, optB88-vdW and RPBE are single points on those structures. optB88-vdW is close kin to rev-vdW-DF2, so their agreement shows little, and RPBE has no dispersion, so it binds large fragments too weakly. A star marks what is adsorbed. Each fragment is alone in its cell on a clean face, where a film that grows is crowded and rough. Energies are electronic, with no zero-point energy unless they say so. The slab is Al66Ti18, with its lowest 48 atoms held, in a cell of 1.40 nm² by 25 Å, with a dipole correction. Its k-mesh is 2×2 shifted for structures and 3×3 shifted for energies, which are extrapolated from a Gaussian smearing of 0.2 eV. Each energy had a search for lower electronic states. rev-vdW-DF2's also tested for a magnet, and the other methods have spin only where it found one. Wavenumbers are with the slab held still, so by the reduced mass the stretch of a bond to one of its atoms is too low, by up to about half where that atom is much the lighter. Reactants and products are each at their lowest found, and apart, from runs that aren't among those timed here. Atoms count as bonded within 1.22 times the sum of their covalent radii plus 0.1 Å, and hollows of different stacking aren't told apart.", "search": "The learned potential PET-MAD began 18 scans and 40 guesses with the bonds half made, and refined the lowest, which it also tried at 24 other places. Another learned potential climbed from 32 copies of the lowest tops. DFT tried 2 of the lowest paths, and a lower one may exist. Moves between sites and conformers are taken to be faster than the step. One calculator jumped between all these structures, which is the likely cause of any warning on its trajectory's energy.", "known_errors": ["Against 15 barriers of small molecules on Ru, Rh, Ir and NiAl, derived from measurements (three are those of functionals that match molecular beams, one of them RPBE), the mean absolute error was 0.41 eV (46% of the mean size) in rev-vdW-DF2, 0.50 (55%) in r²SCAN+rVV10, 0.35 (39%) in optB88-vdW and 0.16 (18%) in RPBE. On average rev-vdW-DF2 put the 7 from the gas 0.56 eV (77%) too low, the 5 splittings on the surface 0.29 eV (31%) too low and the 3 recombinations 0.28 eV (22%) too high. In rev-vdW-DF2, 29 differences between them of over 0.2 eV (0.87 on average) were 58% off, and 86% had the right sign. So rev-vdW-DF2 missed our pass mark (0.2 eV and 25%, with differences under 50% off and 85% right in sign). RPBE met it. Trends between faces are barely tested. No measured case had a halogen, a precursor or a large ligand, or was on Mo or a silicide.", "In all 26 whole reactions that were checked against tabulated enthalpies (of metal halides, carbonyls and RuO₄), all four methods put the way from the gaseous precursor to the film too far uphill, by a mean 1.6 to 1.9 eV a molecule (47% to 57% of the mean size). Their spread doesn't show this error, and how it's shared among the steps is unknown.", "A random 162 steps were searched again on PET-MAD alone, about three times as hard and from another seed. In rev-vdW-DF2 its top was over 0.1 eV lower (about 14% of a typical barrier) in 24, and that much higher in 11. Only 10 of the lower ones were converged saddles that lead to the products, and those were at most 0.5 eV lower.", "As a test of the program alone, VASP made r²SCAN+rVV10 single points on the same structures for 1099 steps of smaller fragments without spin. Its barriers differed from our DFT code's by a mean 0.004 eV (0.6% of their mean size), and by at most 0.03."], "outcome": "The top is a saddle that was converged on DFT's forces, with a negative curvature along its mode. DFT relaxations from its two sides gave the structures before and after it. Those could stop at 0.05 eV/Å, so either may be a shelf and no true minimum.", "top_above_the_reactants_eV": {"rev-vdW-DF2": 0.04, "r²SCAN+rVV10": 0.05, "optB88-vdW": 0.05, "RPBE": 0.04, "range": "0.01 eV, of values near zero (0.01 eV without RPBE)"}, "reaction_energy_eV": {"rev-vdW-DF2": 0.11, "r²SCAN+rVV10": 0.1, "optB88-vdW": 0.12, "RPBE": 0.04, "range": "0.08 eV, of values near zero (0.02 eV without RPBE)", "signs": "agree"}, "rates": {"about": "By transition-state theory, at kT/h over the highest in free energy of the top and the two sides, with no tunnelling, diffusion or count of equivalent paths. Where two fragments meet, a constant is per site, and is to be multiplied by both coverages. The adsorbate's atoms vibrate harmonically on a rigid slab, with imaginary modes and those under 50 cm⁻¹ raised to that, which understates the entropy of what is loosely bound.", "°C": [200, 300, 400], "forward": {"rev-vdW-DF2_zero_point_change_to_the_top_eV": 0.0, "rev-vdW-DF2_prefactor_over_the_top_at_300_°C_per_s": "2.0e+12", "log10_rate_constant_per_s": {"rev-vdW-DF2": [11.9, 12.0, 12.0], "r²SCAN+rVV10": [11.8, 11.9, 12.0], "optB88-vdW": [11.8, 11.9, 12.0], "RPBE": [11.9, 12.0, 12.0], "range": [0.1, 0.1, 0.0], "range_without_RPBE": [0.1, 0.1, 0.0]}}, "backward": {"rev-vdW-DF2_zero_point_change_to_the_top_eV": 0.0, "rev-vdW-DF2_prefactor_over_the_top_at_300_°C_per_s": "4.4e+11", "log10_rate_constant_per_s": {"rev-vdW-DF2": [12.4, 12.3, 12.2], "r²SCAN+rVV10": [12.2, 12.1, 12.0], "optB88-vdW": [12.4, 12.3, 12.2], "RPBE": [11.7, 11.7, 11.6], "range": [0.7, 0.6, 0.6], "range_without_RPBE": [0.2, 0.2, 0.2]}}}, "in_rev-vdW-DF2": {"apart": {"Al(CH3)I*": "Al to 4 Al and 1 Ti; I to 1 Al", "Al(CH3)*": "Al to 4 Al and 1 Ti", "I*": "I to 2 Al"}, "along_the_path": {"before": {"eV_against_the_top_on_the_structures_mesh": -0.03, "parting_Al1–I6_Å": 2.85, "bonded": "Al to 4 Al and 1 Ti; I to 1 Al"}, "top": {"eV_against_the_top_on_the_structures_mesh": 0.0, "parting_Al1–I6_Å": 3.19, "bonded": "Al to 4 Al and 1 Ti; I to 2 Al"}, "after": {"eV_against_the_top_on_the_structures_mesh": -0.02, "parting_Al1–I6_Å": 3.71, "bonded": "Al to 4 Al and 1 Ti; I to 2 Al"}}, "at_the_top": {"bonds_to_the_slab_Å": {"Al1–Ti(s)": [2.62], "Al1–Al(s)": [2.89, 2.9, 2.95, 2.95], "I6–Al(s)": [2.78, 3.15]}, "own_bonds_Å": {"Al1–C2": 1.97, "C2–H3": 1.1, "C2–H4": 1.1, "C2–H5": 1.1, "Al1–I6": 3.19}, "bader_charge_e": -0.6, "bader_charges_e": {"Al1": 0.77, "C2": -0.73, "H3": 0.01, "H4": 0.01, "H5": -0.0, "I6": -0.67}, "work_function_eV": {"clean": 4.3, "with_it": 4.42}, "d_band_centre_of_the_bonded_atoms_when_clean_eV": 1.23, "largest_move_of_a_slab_atom_Å": 0.08, "wavenumbers_cm-1": "24i 26 66 86 97 115 138 171 202 611 627 646 1166 1389 1392 2926 3002 3017", "structure_Å": "Al1 0.00 0.00 1.34; C2 -0.74 0.23 3.15; H3 -0.15 0.95 3.74; H4 -0.77 -0.72 3.70; H5 -1.77 0.62 3.08; I6 2.39 -1.69 2.60; Ti(s) 0.06 0.03 -1.28; Al(s) -1.34 -2.17 -0.02; Al(s) 1.44 2.19 0.00; Al(s) 1.43 -2.16 0.03; Al(s) -1.34 2.23 -0.05; Al(s) 4.15 -2.11 0.02"}}, "notes": ["In rev-vdW-DF2, r²SCAN+rVV10, optB88-vdW the top lies below the reactants or the products, so the barrier is only the rise to the higher of those."], "run_times": ["a search for a fragment's poses with the learned potential PET-MAD (90 atoms): 415 s on 16 vCPUs (AMD EPYC).", "a search for a step's saddles with the learned potential PET-MAD (90 atoms): 635 s on 16 vCPUs (AMD EPYC).", "rev-vdW-DF2 search for a saddle and its ends in our DFT code, with the learned potential PET-MAD choosing the steps, 2 runs (90 atoms): 202 to 205 s each on 16 vCPUs (AMD EPYC).", "rev-vdW-DF2 relaxation of a slab in our DFT code (84 atoms): 22 s on 16 vCPUs (AMD EPYC).", "rev-vdW-DF2 single point on a slab in our DFT code, with a search for lower electronic states, 3 runs (84 to 90 atoms): 16 to 228 s each on 16 vCPUs (AMD EPYC).", "r²SCAN+rVV10 single point on a slab in our DFT code, with a search for lower electronic states, 2 runs (84 to 90 atoms): 87 to 204 s each on 16 vCPUs (AMD EPYC, Intel Xeon).", "optB88-vdW single point on a slab in our DFT code, with a search for lower electronic states, 2 runs (84 to 90 atoms): 23 to 57 s each on 16 vCPUs (AMD EPYC).", "RPBE single point on a slab in our DFT code, with a search for lower electronic states, 2 runs (84 to 90 atoms): 21 to 86 s each on 16 vCPUs (AMD EPYC, Intel Xeon).", "searches for saddles and their ends with a learned potential, and not DFT (90 atoms): 19 s on one shared H100.", "rev-vdW-DF2 force constants of an adsorbate by finite differences in our DFT code (90 atoms): 555 s on 16 vCPUs (AMD EPYC)."]}